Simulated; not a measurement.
{"formula": "SnS2", "space_group": "P-3m1", "property": "point defect", "of": {"defect": "Ga on Sn's site"}, "method": {"name": "HSE06 supercell at one k-point, with the atoms relaxed from where r²SCAN+rVV10 left them after a search in PBEsol, and corrected for its size, with r²SCAN+rVV10's changes of energy in a larger supercell of 108 atoms", "program": "VASP 6.6.1, with our DFT code for the band gap and the permittivities, and pydefect 0.10.1 for the correction", "known_error": "Only two deep acceptors' levels were checked, which were 0.06 and 0.13 eV deeper than measured; those tests had no larger supercell and no relaxation in the hybrid."}, "notes": ["Charges from +3 to −1 were calculated, in a supercell of 54 atoms whose images lie 11.0 Å apart. There, at one mean-value k-point, away from Γ, VASP relaxed 21 defect structures with PBEsol, and then, with r²SCAN+rVV10, the best at each charge that the defect held. A relaxation stops, often at its first step in the second functional, once it is predicted to gain under 4 meV more in the first or 8 meV in the second, and that gain is counted. One that runs out of steps may have up to 50 meV left. The size correction (after Kumagai and Oba) uses a static permittivity of 5.6 to 17.0 by axis.", "The remaining notes are on the crystal's structure and ground state.", "The gap in r²SCAN+rVV10 is typically 20 to 30% too narrow, by our tests."], "caution": "Some of these results are doubtful; see the notes after them.", "values": {"host_band_gap_eV": 2.4, "stable_charges": null, "transition_levels": [{"charges": "+3/+2", "above_valence_band_eV": 0.83, "below_conduction_band_eV": 1.57}, {"charges": "+2/-1", "above_valence_band_eV": null, "below_conduction_band_eV": null}]}, "structure": {"cell": {"a": 3.661, "c": 5.965}, "sites": [["Sn", "1a", 0, 0, 0], ["S", "2d", "1/3", "2/3", 0.2455]], "relaxed_in": "r²SCAN+rVV10", "starting_structure": "a calculated one from the Materials Project"}, "ground_state": {"method": "r²SCAN+rVV10", "program": "our DFT code", "energy_above_hull_meV_per_atom": 0, "magnetic_order": "none"}, "notes_on_the_results": {"notes": ["VASP then relaxed the perfect cell and six of the defect's structures in HSE06, on the same lattice but without dispersion forces. The perfect cell's atoms moved by up to 0.02 Å, which gained 0.11 eV, and the defect's structures were given the same moves beforehand. The valence-band top is the perfect cell's highest level, moved by r²SCAN's step from its k-point to the true top. The gap of 2.40 eV is HSE06's by our DFT code on r²SCAN's structure, plus the 0.08 eV by which relaxing widened it at the cell's k-point. These values leave out spin–orbit coupling, which hardly changes the ground state's gap.", "The study in r²SCAN has these doubts. The closed shell at a charge of +1 came out unstable beside a stable open one, from whose structure it wasn't started. So a lower form or spin of it may have been missed, and its energy and levels aren't settled. That charge may be the lowest in mid-gap, so the energy there isn't settled. The hybrid started only from its structures, so a level beside a charge of +1 isn't settled here either.", "With r²SCAN+rVV10, VASP also relaxed the states that are stable or nearly so in a larger supercell, of 108 atoms whose images lie 14.0 Å apart, and corrected them likewise. That changed their energies by +0.36 eV at +3, −0.67 eV at +2, −0.09 eV at +1, +0.05 eV at 0 and −0.07 eV at −1. HSE06 wasn't run in that cell, and its energies at those charges are given the same changes.", "As the Fermi level rises through the gap, the defect's charge seems to go from +3 to +2, then −1. (+3/+2) lies 0.83 eV above the valence-band top and 1.57 eV below the conduction-band bottom. (+2/−1) isn't settled, and came out 0.93 eV above the valence-band top and 1.47 eV below the conduction-band bottom. It takes more than one electron at once (negative U), and there the charge +1 lies 0.13 eV higher and 0 lies 0.43 eV higher.", "Counting from the valence-band top, the study from r²SCAN+rVV10's energies, in HSE06's gap of 2.32 eV on r²SCAN's structure, has (+3/+2) at 0.61 eV; (+2/−1) at 0.88 eV. Not all of that study's levels are settled.", "At a charge of −1, it has 6 S at 2.47 to 2.51 Å, where Sn had 6 S at 2.56 Å. At a charge of +2, with one unpaired electron and 65% of the atoms' spin on two S, it has 4 S at 2.28 to 2.38 Å, where Sn had 6 S at 2.56 Å, and lies 0.7 Å off the site, and one S atom has moved 2.1 Å off its site. At a charge of +3, it has 4 S at 2.28 to 2.35 Å, where Sn had 6 S at 2.56 Å, and lies 0.7 Å off the site, and one S atom has moved 2.2 Å off its site.", "At a charge of +1 it can rearrange, but the best such structure that was found misses being stable by 0.13 eV where it comes nearest: it has 6 S at 2.37 to 2.59 Å, where Sn had 6 S at 2.56 Å, and lies 0.3 Å off the site, and 2 S atoms have moved 0.8 to 0.9 Å off their sites.", "The defect's own relaxation in HSE06 gained 0.06 eV at +3, 0.04 eV at +2, 0.02 eV at +1, 0.01 eV at 0 and 0.00 eV at −1.", "The following capture's numbers are only for information, and aren't settled, since one of its two states isn't counted as stable. At a charge of 0 the defect can capture an electron from the conduction-band bottom, which frees 1.90 eV. The atoms then move, by 3.7 amu^½ Å in mass-weighted distance, and give 0.78 eV to phonons, so the emission peaks at 1.13 eV. Of that relaxation, 0.15 eV is the correction for the cell's size, mostly for the ions' polarisation beyond it. The motion and its forces are only those within the cell. By the forces that set off that motion, the phonons' mean energy is 28 meV, and so the Huang–Rhys factor is 28. That makes the band 0.35 eV wide at half its height in the cold, and 0.49 eV at 300 K. The two states' parabolas cross 0.41 eV up, which is the classical barrier to capture without light. Any error in HSE06's gap passes into these energies. This capture is at the level (0/−1), 0.50 eV above the valence-band top and 1.90 eV below the conduction-band bottom. That isn't among the levels above, since the state at a charge of 0 misses being stable by 0.43 eV where it comes nearest. In that state, with one unpaired electron and 86% of the atoms' spin on two S, it has 6 S at 2.38 to 2.54 Å, where Sn had 6 S at 2.56 Å.", "This Ga has no valence electron left to give once the defect's charge is −1, so at +3 the further holes are on the host's atoms, some of which may have formed a new bond. At a charge of +2 the larger supercell changed the energy by far more than is usual, so the two cells may have relaxed to different structures, and the energies and levels there are less sure. Only the nearest neighbours are listed, so longer bonds may be left out."]}, "run_times": {"this_property": ["Our DFT code, r²SCAN single point, 2 runs (3 atoms): 4 s (196 k-points) and 5 s (700 k-points) on 4 vCPUs (AMD EPYC).", "Our DFT code, r²SCAN single point with band energies, 4 runs (3 atoms): from 3 s (196 k-points, bands at 32 k-points) to 4 s (288 k-points, bands at 4 k-points) on 4 vCPUs (AMD EPYC), summing to 15 s.", "Our DFT code, HSE06 single point with band energies (3 atoms, 196 k-points, bands at 6 k-points): 25 s on 16 vCPUs (AMD EPYC).", "Our DFT code, r²SCAN DFPT Γ-point phonons, permittivity and Born charges with their ground state (3 atoms, 243 k-points, 243-point k-mesh for the density and further k-points of its own for the field's response): 14 s on 4 vCPUs (AMD EPYC).", "pydefect, finite-size charge corrections, 40 runs: 2 to 5 s each on 4 vCPUs, summing to 1.7 min.", "Its runs, timed or not, include those on the perfect crystal, and the semilocal search for the defect's structures."]}}